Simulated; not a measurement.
{"formula": "MgNi3C", "space_group": "Pm-3m", "property": "electric field gradients and quadrupole couplings", "method": {"name": "r²SCAN", "program": "our DFT code", "known_error": "In our tests on 74 crystals, none a known magnet or with a U, 83 quadrupole couplings lay typically 10% from the measured ones, but small ones can be far off, and in four salts with nearly degenerate d orbitals Fe's Mössbauer splittings were mostly 1.6 to 3 times too large."}, "notes": ["The gradients are for atoms at rest. Vzz is the tensor's principal value of largest size. A coupling is the size of eQVzz/h, for the isotope's tabulated quadrupole moment Q (Stone, IAEA, INDC(NDS)-0833, 2021).", "The gradient at Ni is less sure than the known error says. In our repeats of gradients over 0.3 × 10²¹ V/m² that passed our other checks, our DFT code's and VASP's sizes differed by over a quarter at 17 of 48 sites of Ni and 12 of 44 of Ir, against 4% of all others.", "The gradients are those of the magnetic state, whose order, uneven filling of the orbitals or slight distortion can give a site a gradient or an asymmetry that the structure's symmetry forbids. Where it makes a site's atoms differ, the largest is given. An NQR line leaves out the hyperfine field of that order, which would split it."], "caution": "The crystal's structure or ground state is in some doubt; see the notes after the results.", "structure": {"cell": {"a": 3.784}, "sites": [["Mg", "1a", 0, 0, 0], ["Ni", "3c", 0, 0.5, 0.5], ["C", "1b", 0.5, 0.5, 0.5]], "relaxed_in": "r²SCAN", "starting_structure": "a calculated one from the Materials Project"}, "values": {"sites": {"Mg": {"Vzz_1e21_V_per_m2": 0.0}, "Ni": {"Vzz_1e21_V_per_m2": 1.86, "asymmetry": 0.0, "Vzz_axis": "along ⟨100⟩ (towards a neighbouring C)", "isotope": "61Ni", "quadrupole_coupling_size_MHz": 7.28, "highest_NQR_line_MHz": 3.64}, "C": {"Vzz_1e21_V_per_m2": 0.0}}}, "ground_state": {"method": "r²SCAN", "program": "our DFT code", "energy_above_hull_meV_per_atom": 53, "magnetic_order": "ferromagnetic", "kind_of_order_is_decided_in_this_method": false}, "notes_on_the_results": {"notes": ["By Löwdin's projections, Ni's d orbitals hold 8.88 electrons, and dxy + dx²−y² − (dxz + dyz)/2 − dz² is +0.44, with z along the axis of Vzz. These counts move charge from anions to cations, so they compare only between sites with like neighbours, and to about 0.03 electron. A positive imbalance makes Vzz more positive, but uneven p orbitals, which aren't counted, often outweigh it.", "The remaining notes are on the crystal's structure and ground state.", "The magnetic order is undecided, since the lowest states are too close to rank with confidence. DFT often gives a metal weak moments that the real one lacks, so this one's may not be real."]}, "run_times": {"this_property": ["Our DFT code, r²SCAN single point with electric field gradients, 2 runs (5 atoms, spin-polarised): 42 s (3,456 k-points) and 78 s (6,750 k-points) on 4 vCPUs (Intel Xeon).", "Our DFT code, r²SCAN single point (5 atoms, 1,458 k-points, spin-polarised): 12 s on 4 vCPUs (AMD EPYC).", "Together these used 8.8 vCPU-minutes."]}}